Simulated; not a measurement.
{"formula": "NbFe4Ag", "space_group": "F-43m", "property": "orbital make-up of the electronic states", "method": {"name": "r²SCAN, with Löwdin's projections of the states", "program": "our DFT code", "known_error": "In our tests on 61 crystals, our DFT code and VASP agreed within 0.05 eV on a centre and 1 point on a share nine times in ten, but another choice of orbitals often changes a share by 10 to 60% of itself, and typically moves a centre by 0.1 eV, or by 0.3 for an early metal's d and 0.7 for a metal's p."}, "notes": ["Our DFT code projects the states on free atoms' orbitals, made orthogonal by Löwdin's method, and our own script averages over energy, so counts and shares are approximate.", "A shell's centre is the mean energy of the middle 80% of its filled states, over all its element's atoms, and its marks are the means around their 10% and 90% points. Its count includes its share of the bonds, so a formally empty shell has one too.", "Energies are from the Fermi level, and states are counted down to −12 eV, or −17 for Nb 4d. A shell may have gaps between its marks, so its centre is a mean and needn't be a level. Weight in a distant band can pull a mark far out, and the centre too.", "Densities of states are of both spins, and are converged to about 5%, except beside narrow peaks and in dips. Those at the Fermi level are averaged over about 0.1 eV, so beside a steep edge they take in its tail.", "The rest of the states lies in shells that aren't named, such as most elements' outer s, or in no orbital, as between the atoms. Most metals' empty p shells aren't projected on, so their neighbours' counts and shares take in part of that weight.", "The remaining notes are on the crystal's structure and ground state.", "r²SCAN puts the magnetic metals Cr, Fe and Co too low in energy beside many of their compounds, so one that has been made can seem unstable, most of all where that element is among its competing phases.", "r²SCAN can give a metal moments that are too large, or that the real one lacks, and can choose the wrong order."], "structure": {"cell": {"a": 6.884}, "sites": [["Nb", "4a", 0, 0, 0], ["Fe", "16e", 0.6261, 0.6261, 0.6261], ["Ag", "4c", 0.25, 0.25, 0.25]], "relaxed_in": "r²SCAN", "starting_structure": "a calculated one from the Alexandria database"}, "values": {"filled_shells": {"Nb 4d": {"electrons_per_atom": 4.4, "centre_eV": -2.45, "lower_mark_eV": -5.3, "upper_mark_eV": -0.6}, "Fe 3d": {"electrons_per_atom": 6.8, "centre_eV": -2.54, "lower_mark_eV": -4.6, "upper_mark_eV": -0.9}, "Ag 4d": {"electrons_per_atom": 9.7, "centre_eV": -5.36, "lower_mark_eV": -6.0, "upper_mark_eV": -3.3}}, "states_at_the_fermi_level_per_eV_per_atom": 0.99, "mean_states_per_eV_per_atom_in_ranges_from_the_fermi_level": {"−1.5 to 0 eV": 1.01, "−0.3 to 0 eV": 0.71, "0 to 0.3 eV": 0.83, "0 to 1.5 eV": 0.68}, "shares_at_the_fermi_level_percent": {"Fe 3d": 70, "Nb 4d": 16, "Ag 4d": 2, "the rest": 12}, "states_at_the_fermi_level_per_eV_per_atom_of_its_element": {"Nb 4d": 0.96, "Fe 3d": 1.03, "Ag 4d": 0.13}}, "ground_state": {"method": "r²SCAN", "program": "our DFT code", "energy_above_hull_meV_per_atom": 131, "magnetic_order": "ferrimagnetic"}, "notes_on_the_results": {"notes": ["Within 1.5 eV of the Fermi level the density of states, per eV and atom and averaged over about 0.1 eV, is highest (1.73) at −1.25 eV. Within 1.5 eV of the Fermi level it is lowest (0.29) at −0.35 eV."]}, "run_times": {"this_property": ["Our DFT code, r²SCAN single point with density of states (6 atoms, 9×9×9 k-mesh, 17×17×17 k-mesh for the density of states, spin-polarised): 1.7 min on 4 vCPUs (Intel Xeon)."]}}